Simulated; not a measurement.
{"formula": "Co23B6", "space_group": "Fm-3m", "property": "dilute substitutional solute", "of": {"solute": "Ti", "on_the_site_of": "Co"}, "method": {"name": "r²SCAN supercell, relaxed in a fixed cell and corrected for its strain", "program": "dft", "known_error": "In pure non-magnetic metals, plain r²SCAN missed 22 measured heats of solution by 0.13 eV on average and up to 0.5, 32 changes of volume by 0.6 Å³ and up to 3.8, with transition metals' the worst, and 18 bindings with a vacancy by 0.07 eV and up to 0.2, and all three heats at saturation were 0.3 to 0.7 eV too high; no compound was checked; no magnet was checked in this functional."}, "notes": ["An element's sites are numbered in the order in which the structure lists them.", "The remaining notes are on the crystal's structure and ground state.", "r²SCAN puts the magnetic metals Cr, Fe and Co too low in energy beside many of their compounds, so one that has been made can seem unstable, most of all where that element is among its competing phases.", "r²SCAN can give a metal moments that are too large, or that the real one lacks, and can choose the wrong order."], "structure": {"cell": {"a": 10.373}, "sites": [["Co", "4a", 0, 0, 0], ["Co", "8c", 0.25, 0.25, 0.25], ["Co", "32f", 0.3798, 0.3798, 0.3798], ["Co", "48h", 0, 0.1706, 0.1706], ["B", "24e", 0.2759, 0, 0]], "relaxed_in": "r²SCAN", "starting_structure": "a measured one from the Crystallography Open Database"}, "values": {"replaces": "Co", "site": ["Co", "8c", 0.25, 0.25, 0.25], "heat_of_solution_from_its_element_eV": -2.03, "chemical_potential_of_the_replaced_atom_for_that_heat_from_its_element_eV": 0.0, "heat_of_solution_at_saturation_eV": 0.17, "change_of_volume_Å3_per_solute_atom": 2.1, "solute_moment_μB": -0.4}, "ground_state": {"method": "r²SCAN", "program": "dft", "energy_above_hull_meV_per_atom": 34, "magnetic_order": "ferromagnetic"}, "notes_on_the_results": {"notes": ["One atom of Ti took the place of one of Co in a ferromagnetic supercell of 116 atoms that repeats every 10.4 Å, and the atoms were relaxed in the fixed cell. Each of four unlike sites was calculated.", "Its heat of solution on Co2 is −2.03 eV, counted from ω-Ti (space group P6/mmm, lower in r²SCAN than its usual form), so dissolving it gives off heat. By these energies the host lies above a mixture of other phases, and so can't grow in equilibrium. The conditions that those would set stand in for its growth, with a chemical potential, counted from the element at 0 K, of 0.00 eV for Co. The heat would be −1.30 eV on Co1, −0.74 eV on Co4 and −0.17 eV on Co3. At saturation the heat on Co2 is 0.17 eV, with chemical potentials, counted from the elements at 0 K, of −2.20 eV for Ti and 0.00 eV for Co, in equilibrium with elemental Co, solid CoB from the Materials Project and solid TiB₂ from the Materials Project. The higher the heat at saturation, the less dissolves there. The other elements' sites weren't calculated, and may be cheaper. The host lies 34 meV per atom above its competing phases of other formulas, and is taken as level with them for the chemical potentials, which is a convention: setting them by the host and some of those phases could move a heat by many times that much.", "With the Ti on Co2, relaxing moves the nearest atoms: 4 Co by 0.07 Å outwards. The Ti stays on the site, and as nearest neighbours has 16 Co at 2.40 to 2.85 Å. By the cell's stress and the host's bulk modulus, each atom of Ti would swell the crystal by 2.1 Å³, or 22% of a mean atom's volume. The Ti has a moment of 0.38 μB, against the host's. It changes the crystal's net moment by −4.83 μB.", "On Co1 the Ti would change the volume by +2.2 Å³, has a moment of 0.42 μB against the host's, and has 12 Co at 2.55 Å and 6 B at 2.81 Å. On Co4 it would change the volume by +4.9 Å³, has a moment of 0.32 μB against the host's, and has 2 B at 2.24 Å and 10 Co at 2.38 to 2.61 Å. On Co3 it would change the volume by +5.4 Å³, has a moment of 0.30 μB against the host's, and has 3 B at 2.25 Å and 10 Co at 2.40 to 2.57 Å.", "No site between the atoms was calculated. Each cell was relaxed again after the Ti had been pushed 0.3 Å off its place, so that no symmetry could hold it. That gained no more than 0.02 eV. A lower form may still have been missed. Zero-point motion and the entropy of vibrations are left out."]}, "run_times": {"this_property": ["Choice of a supercell, 2 runs: 2 s each on 16 vCPUs (AMD EPYC).", "r²SCAN single point (29 atoms, 8×8×8 k-mesh, spin-polarised): 36 s on 16 vCPUs (AMD EPYC).", "r²SCAN single point, 14 runs (spin-polarised): from 35 s (29 atoms, 8×8×8 k-mesh) to 16 min (116 atoms, 128 k-points) on 16 vCPUs (AMD EPYC), summing to 72 min.", "r²SCAN relaxation in a fixed cell, 12 runs (116 atoms, 3×3×3 k-mesh, spin-polarised): from 79 s (4 steps) to 25 min (5 steps) on 16 vCPUs (AMD EPYC), summing to 1.7 h.", "Together these used 47 vCPU-hours.", "Its runs, timed or not, include those on the perfect crystal, but not any shared ones behind its elements' energies and its competing phases."]}}